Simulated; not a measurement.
{"formula": "NaClO2", "space_group": "C2/c", "property": "refractive index and optical absorption", "method": {"name": "r²SCAN by independent particles, moved to HSE06's gap, without excitons, local fields, phonons or spin–orbit coupling", "program": "dft", "known_error": "In our tests on 54 crystals with direct gaps over 1.2 eV, it missed the refractive index measured below the gap by 3% on average, while Abbe numbers were about a quarter too high, and absorption near the edge was often only half the measured."}, "notes": ["Local fields, which are strong in a molecule or a molecular ion, would lower the index most along its bonds, and can halve the birefringence.", "Coordinates of k are in the reciprocal axes of the conventional cell.", "The remaining notes are on the crystal's structure and ground state.", "The gap in r²SCAN is typically 20 to 30% too narrow, by our tests."], "structure": {"cell": {"a": 6.517, "b": 6.386, "c": 6.43, "beta": 118.31}, "sites": [["Na", "4e", 0, 0.1294, 0.25], ["Cl", "4e", 0, 0.649, 0.25], ["O", "8f", 0.136, 0.2069, 0.6583]], "relaxed_in": "r²SCAN", "starting_structure": "a calculated one from the Materials Project"}, "values": {"refractive_index_at_long_wavelengths": 1.65, "electronic_permittivity": 2.71, "refractive_index_at_589_nm": 1.67, "refractive_index_at_589_nm_by_polarisation": {"at 51° from c": 1.47, "along b": 1.64, "at 23° from a": 1.88}, "birefringence_at_long_wavelengths": 0.383, "birefringence_at_589_nm": 0.404, "abbe_number": 42, "onset_of_direct_absorption_at_1_per_μm_eV": 4.72, "onset_above_band_gap_eV": 0.42, "onset_of_direct_absorption_at_10_per_μm_eV": 5.57, "direct_absorption_at_589_nm_per_μm": 0, "efficiency_of_an_ideal_solar_cell_0.5_μm_thick_by_direct_absorption_percent": 0.0}, "ground_state": {"method": "r²SCAN", "program": "dft", "energy_above_hull_meV_per_atom": 339, "magnetic_order": "none"}, "notes_on_the_results": {"notes": ["Every transition is moved up by 1.35 eV, which makes the least direct gap 4.30 eV, as in HSE06. That is also its band gap.", "The transition across r²SCAN's least direct gap, at the zone-boundary point k = (0, 1, 0), is weak: its Kane energy 2|p|²/m is 0.02 eV, as a mean over polarisations. That is summed over the 2 transitions within about 0.03 eV of the lowest. The first transition at that point whose mean Kane energy is 1 eV or more lies 2.43 eV higher.", "Direct absorption that is under 1 per μm, but can still matter in a thick piece, begins at the least direct gap of 4.30 eV.", "Some polarisation reaches 1 per μm at 4.63 eV, and at 4.98 eV all of them do, a spread of 0.35 eV. The first polarisation lies along b and the last along c, 90° apart.", "Up to 11 eV, the mean ε₂, smoothed by 0.1 eV, has peaks of 0.93 at 6.2 eV and 3.9 at 8.2 eV.", "The onsets share the error of HSE06's gap. In our tests on crystals other than halides to which it gave 4 to 6 eV, HSE06 missed 14 measured band gaps by 0.4 eV on average, nearly always too narrow, and 28 edges of absorption by as much, either way."]}, "run_times": {"this_property": ["HSE06 single point with band energies (8 atoms, 72 k-points, bands at 3 k-points): 9 s on 16 vCPUs (AMD EPYC).", "r²SCAN single point with independent-particle optics (8 atoms, 144 k-points, 72-point k-mesh for the optics, 54 bands, k·p interpolation between the k-points): 25 s on 4 vCPUs (AMD EPYC).", "r²SCAN single point with independent-particle optics (8 atoms, 144 k-points, 1 k-point for the optics, 14 empty bands): 9 s on 4 vCPUs (AMD EPYC).", "Together these used 4.7 vCPU-minutes."]}}